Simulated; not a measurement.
{"formula": "AlNS2Cl6", "space_group": "P2_1/m", "property": "refractive index and optical absorption", "method": {"name": "r²SCAN+rVV10 by independent particles, moved to HSE06's gap, without excitons, local fields, phonons or spin–orbit coupling", "program": "dft", "known_error": "In our tests on three crystals of molecules or rare-gas atoms the refractive index was 6 to 9% too high, partly because their relaxed cells are denser than the measured ones."}, "notes": ["Local fields, which are strong in a molecule or a molecular ion, would lower the index most along its bonds, and can halve the birefringence.", "The onsets rest on HSE06's gap, which is too narrow in such crystals, and leave out excitons, which lower a real edge and so take back much of that error, or reverse it. In our two tests, that gap lay 0.3 and 0.4 eV above the measured edge of absorption.", "Coordinates of k are in the reciprocal axes of the conventional cell.", "The remaining notes are on the crystal's structure and ground state.", "In a crystal of molecules, the gap in r²SCAN+rVV10 was typically 35 to 45% narrower than by G₀W₀ in our tests."], "values": {"refractive_index_at_long_wavelengths": 1.93, "electronic_permittivity": 3.71, "refractive_index_at_589_nm": 2.07, "refractive_index_at_589_nm_by_polarisation": {"at 36° from a": 1.85, "along b": 2.07, "at 28° from c": 2.26}, "birefringence_at_long_wavelengths": 0.267, "birefringence_at_589_nm": 0.407, "abbe_number": 5.5, "onset_of_direct_absorption_at_1_per_μm_eV": 2.84, "onset_above_band_gap_eV": 0.01, "onset_of_direct_absorption_at_10_per_μm_eV": 2.9, "direct_absorption_at_589_nm_per_μm": 0, "efficiency_of_an_ideal_solar_cell_0.5_μm_thick_by_direct_absorption_percent": 6.5}, "structure": {"cell": {"a": 6.012, "b": 13.46, "c": 12.434, "beta": 97.53}, "sites": [["Al", "2e", 0.0121, 0.25, 0.0343], ["Al", "2e", 0.1691, 0.25, 0.518], ["N", "4f", 0.2568, 0.5564, 0.7572], ["S", "4f", 0.2451, 0.0206, 0.8472], ["S", "4f", 0.3638, 0.6002, 0.662], ["Cl", "2e", 0.047, 0.25, 0.3467], ["Cl", "2e", 0.5285, 0.25, 0.5361], ["Cl", "2e", 0.6901, 0.25, 0.0876], ["Cl", "2e", 0.9696, 0.25, 0.8592], ["Cl", "4f", 0.0543, 0.1177, 0.5886], ["Cl", "4f", 0.1849, 0.1154, 0.0902], ["Cl", "4f", 0.3684, 0.0179, 0.3659], ["Cl", "4f", 0.4974, 0.6172, 0.1487]], "relaxed_in": "r²SCAN+rVV10", "starting_structure": "a measured one from the Crystallography Open Database"}, "ground_state": {"method": "r²SCAN+rVV10", "program": "dft", "energy_above_hull_meV_per_atom": 58, "magnetic_order": "none"}, "notes_on_the_results": {"notes": ["Every transition is moved up by 0.75 eV, which makes the least direct gap 2.84 eV, as in HSE06. That is also its band gap, to within 0.02 eV.", "The transition across r²SCAN+rVV10's least direct gap, at the zone-boundary point k = (0.5, 0, 0), is forbidden or nearly so: its Kane energy 2|p|²/m is under 0.01 eV. The first transition at that point whose mean Kane energy is 1 eV or more lies 0.46 eV higher. But absorption is strong just above that gap, so the transition across the least direct gap doesn't describe the edge.", "Some polarisation reaches 1 per μm at 2.84 eV, and at 3.06 eV all of them do, a spread of 0.22 eV. The first polarisation lies along b and the last at 22° from a, 90° apart.", "Up to 10 eV, the mean ε₂, smoothed by 0.1 eV, has peaks of 4.8 at 3.1 eV, 1.9 at 4.9 eV, 2.4 at 6.3 eV and 3.5 at 8.3 eV.", "Sunlight (AM1.5G) offers 2.9 mA/cm² above the band gap of 2.83 eV, of which a film 500 nm thick on a mirror, with no reflection at its front, absorbs 2.8. With only the radiative loss of a perfect absorber with that gap, a film's efficiency would be 6.5%.", "The remaining notes are on the crystal's structure and ground state.", "Its volume ends 6% smaller than in the measured structure from which it began. The calculation leaves out thermal and zero-point expansion."]}, "run_times": {"this_property": ["HSE06 single point with band energies (40 atoms, 6 k-points, bands at 8 k-points): 71 s on 32 vCPUs (Intel Xeon).", "r²SCAN+rVV10 single point with independent-particle optics (40 atoms, 20 k-points, 305 bands, k·p interpolation between the k-points): 73 s on 16 vCPUs (Intel Xeon).", "r²SCAN+rVV10 single point with independent-particle optics (40 atoms, 20 k-points, 1 k-point for the optics, 69 empty bands): 25 s on 16 vCPUs (AMD EPYC).", "Together these used 64 vCPU-minutes."]}}